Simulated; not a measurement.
{"formula": "BaRh2B2", "space_group": "Fddd", "property": "Bader charges", "method": {"name": "r²SCAN, with Bader's analysis of the density", "program": "our DFT code", "known_error": "In our tests on over 100 crystals, our DFT code's and VASP's mean charges of an element differed by 0.01 e in the median, and by about 0.3 e at most, in perchlorates, where our DFT code's match a calculation with all the electrons."}, "notes": ["A Bader charge is not an oxidation state: in a salt it's usually smaller, and in an alloy it also counts how the atoms share the space.", "Our own script averages the atoms' charges, and gives any maximum of the density on a bond between two like atoms of a non-metal or metalloid to those atoms.", "Electrons between the atoms, as in an electride, count as an atom's unless the density has a maximum there."], "structure": {"origin_choice": 2, "cell": {"a": 6.208, "b": 9.519, "c": 10.827}, "sites": [["Ba", "8a", 0.125, 0.125, 0.125], ["Rh", "16g", 0.125, 0.125, 0.4938], ["B", "16f", 0.125, 0.4586, 0.125]], "relaxed_in": "r²SCAN", "starting_structure": "a calculated one from the Open Quantum Materials Database"}, "values": {"mean_charges_e": {"Ba": 1.29, "Rh": -0.49, "B": -0.15}, "mean_basin_volumes_Å3": {"Ba": 22.7, "Rh": 18.1, "B": 10.5}}, "ground_state": {"method": "r²SCAN", "program": "our DFT code", "energy_above_hull_meV_per_atom": 47, "magnetic_order": "none"}, "notes_on_the_results": {"notes": ["The remaining notes are on the crystal's structure and ground state.", "The crystal lies 47 meV per atom above another structure of this formula, a measured one (COD 7209430) in space group I4/mmm."]}, "run_times": {"this_property": ["Our DFT code, r²SCAN single point with Bader charges (10 atoms, 576 k-points): 31 s on 4 vCPUs (AMD EPYC)."]}}